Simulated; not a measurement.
{"series": "A free film of tetragonal (P4₂/nmc) ZrO2 with (110) faces, 6 layers of cations thick, bare", "what_changes": "the strain", "about": "These values are gathered from the members' own records, and the series may have further members that aren't given here. A pair of members is compared in the methods that have both. The methods disagree on it if two put it in opposite orders, each by more than any stated margin, and it's otherwise too close to tell if one is within that margin. Signs are counted likewise. A percentage is null where the mean size is within the margin. Agreement between methods doesn't show that they're right.", "quantities": [{"quantity": "the mean surface energy of its two faces, in J/m²", "methods_and_checks": ["Single points, in VASP unless another code is named, on r²SCAN+rVV10 structures that the learned potential PET-MAD searched, at 0 K with static nuclei. One-shot HSE06 is HSE06's energy and levels on r²SCAN+rVV10's orbitals, without self-consistency. r²SCAN+rVV10's bare surface energies, as means over Wulff shapes, against 17 measured on oxides, nearly all by calorimetry on powders: 28% off on average (our mark is 25%), and 7 are too large in size; the changes between them are 79% off (mark 50%), and 37 of 49 go the right way. This missed our marks. The measurements disagree too: monoclinic ZrO2 has 3.45 J/m² by its heat of solution (Radha et al., 2009), and 1.93 by that of adsorbing water (Drazin and Castro, 2015). r²SCAN+rVV10's shifts of the outer atoms, against 18 from diffraction on TiO2, Al2O3, MgO and ZnO: 64% off on average (our mark is 40%), and 12 are too large in size; 16 of 18 have the right sign. This missed our marks. A search with twice the effort, from another seed, found a lower form, by over 0.02 J/m², in 0 of 40 bare films that keep their phase. The largest gain was 0.00 J/m², or 0% of their mean surface energy. The records give the forms so found, but a film with no such start may have missed as much."], "members": [{"member": "at -3% biaxial strain", "note": "A film that we count as having left this phase is 0.47 J/m² lower in r²SCAN+rVV10. Any faces with which it leaves its phase are passed over, so its faces needn't be those that it has at other thicknesses.", "r²SCAN+rVV10": 1.929, "r²SCAN": 1.644, "PBEsol": 1.629, "LDA": 1.997, "one-shot HSE06": 1.565, "HSE06": 1.567}, {"member": "at -1.5% biaxial strain", "note": "A film that we count as having left this phase is 0.46 J/m² lower in r²SCAN+rVV10. Any faces with which it leaves its phase are passed over, so its faces needn't be those that it has at other thicknesses.", "r²SCAN+rVV10": 2.041, "r²SCAN": 1.768, "PBEsol": 1.733, "LDA": 2.078, "one-shot HSE06": 1.681, "HSE06": 1.681}, {"member": "at its crystal's own lattice", "note": "A film that we count as having left this phase is 0.54 J/m² lower in r²SCAN+rVV10. Any faces with which it leaves its phase are passed over, so its faces needn't be those that it has at other thicknesses.", "r²SCAN+rVV10": 2.137, "r²SCAN": 1.874, "PBEsol": 1.825, "LDA": 2.152, "one-shot HSE06": 1.785, "HSE06": 1.784}, {"member": "at +1.5% biaxial strain", "note": "It keeps its phase only while its symmetry is held.", "r²SCAN+rVV10": 2.226, "r²SCAN": 1.974, "PBEsol": 1.912, "LDA": 2.221, "one-shot HSE06": 1.889, "HSE06": 1.888}, {"member": "at +3% biaxial strain", "note": "It keeps its phase only while its symmetry is held.", "r²SCAN+rVV10": 2.309, "r²SCAN": 2.069, "PBEsol": 1.995, "LDA": 2.288, "one-shot HSE06": 1.988, "HSE06": 1.984, "PBEsol in Quantum ESPRESSO": 2.013}, {"member": "with its lattice free", "note": "It isn't the lowest form, as even at the crystal's own lattice a film that we count as having left this phase lies 0.45 J/m² lower in r²SCAN+rVV10.", "r²SCAN+rVV10": 2.044, "r²SCAN": 1.809, "PBEsol": 1.707, "LDA": 1.948, "one-shot HSE06": 1.678, "HSE06": 1.677}], "agreement": {"margin": 0.02, "all methods": {"on_each_member's_sign": {"agree": 6, "disagree": 0}, "on_each_pair's_order": {"agree": 13, "disagree": 2}}, "r²SCAN against r²SCAN+rVV10": {"on_each_member's_sign": {"agree": 6, "disagree": 0}, "on_each_pair's_order": {"agree": 14, "disagree": 0, "too_close_to_tell": 1}, "mean_difference": -0.258, "mean_absolute_difference_as_percent_of_the_mean_size": 12.2, "mean_absolute_difference_in_changes_between_members_as_percent_of_their_mean_size": 14.1}, "PBEsol against r²SCAN+rVV10": {"on_each_member's_sign": {"agree": 6, "disagree": 0}, "on_each_pair's_order": {"agree": 14, "disagree": 0, "too_close_to_tell": 1}, "mean_difference": -0.314, "mean_absolute_difference_as_percent_of_the_mean_size": 14.9, "mean_absolute_difference_in_changes_between_members_as_percent_of_their_mean_size": 8.0}, "LDA against r²SCAN+rVV10": {"on_each_member's_sign": {"agree": 6, "disagree": 0}, "on_each_pair's_order": {"agree": 13, "disagree": 1, "too_close_to_tell": 1}, "mean_difference": -0.000333, "mean_absolute_difference_as_percent_of_the_mean_size": 1.9, "mean_absolute_difference_in_changes_between_members_as_percent_of_their_mean_size": 39.8}, "one-shot HSE06 against r²SCAN+rVV10": {"on_each_member's_sign": {"agree": 6, "disagree": 0}, "on_each_pair's_order": {"agree": 14, "disagree": 0, "too_close_to_tell": 1}, "mean_difference": -0.35, "mean_absolute_difference_as_percent_of_the_mean_size": 16.6, "mean_absolute_difference_in_changes_between_members_as_percent_of_their_mean_size": 12.3}, "HSE06 against r²SCAN+rVV10": {"on_each_member's_sign": {"agree": 6, "disagree": 0}, "on_each_pair's_order": {"agree": 14, "disagree": 0, "too_close_to_tell": 1}, "mean_difference": -0.351, "mean_absolute_difference_as_percent_of_the_mean_size": 16.6, "mean_absolute_difference_in_changes_between_members_as_percent_of_their_mean_size": 11.3}}}, {"quantity": "the film's energy over the compound's usual crystal, in meV per cation", "methods_and_checks": ["Single points, in VASP unless another code is named, on r²SCAN+rVV10 structures that the learned potential PET-MAD searched, at 0 K with static nuclei. One-shot HSE06 is HSE06's energy and levels on r²SCAN+rVV10's orbitals, without self-consistency. r²SCAN+rVV10's bare surface energies, as means over Wulff shapes, against 17 measured on oxides, nearly all by calorimetry on powders: 28% off on average (our mark is 25%), and 7 are too large in size; the changes between them are 79% off (mark 50%), and 37 of 49 go the right way. This missed our marks. The measurements disagree too: monoclinic ZrO2 has 3.45 J/m² by its heat of solution (Radha et al., 2009), and 1.93 by that of adsorbing water (Drazin and Castro, 2015). r²SCAN+rVV10's shifts of the outer atoms, against 18 from diffraction on TiO2, Al2O3, MgO and ZnO: 64% off on average (our mark is 40%), and 12 are too large in size; 16 of 18 have the right sign. This missed our marks. A search with twice the effort, from another seed, found a lower form, by over 0.02 J/m², in 0 of 40 bare films that keep their phase. The largest gain was 0.00 J/m², or 0% of their mean surface energy. The records give the forms so found, but a film with no such start may have missed as much."], "members": [{"member": "at -3% biaxial strain", "note": "A film that we count as having left this phase is 0.47 J/m² lower in r²SCAN+rVV10. Any faces with which it leaves its phase are passed over, so its faces needn't be those that it has at other thicknesses.", "r²SCAN+rVV10": 651.0, "r²SCAN": 612.0, "PBEsol": 566.2, "LDA": 586.2, "one-shot HSE06": 580.8, "HSE06": 579.3}, {"member": "at -1.5% biaxial strain", "note": "A film that we count as having left this phase is 0.46 J/m² lower in r²SCAN+rVV10. Any faces with which it leaves its phase are passed over, so its faces needn't be those that it has at other thicknesses.", "r²SCAN+rVV10": 627.2, "r²SCAN": 581.1, "PBEsol": 552.1, "LDA": 594.9, "one-shot HSE06": 561.8, "HSE06": 560.3}, {"member": "at its crystal's own lattice", "note": "A film that we count as having left this phase is 0.54 J/m² lower in r²SCAN+rVV10. Any faces with which it leaves its phase are passed over, so its faces needn't be those that it has at other thicknesses.", "r²SCAN+rVV10": 649.0, "r²SCAN": 595.5, "PBEsol": 580.8, "LDA": 647.0, "one-shot HSE06": 587.8, "HSE06": 586.4}, {"member": "at +1.5% biaxial strain", "note": "It keeps its phase only while its symmetry is held.", "r²SCAN+rVV10": 710.8, "r²SCAN": 650.6, "PBEsol": 647.3, "LDA": 735.3, "one-shot HSE06": 654.7, "HSE06": 653.5}, {"member": "at +3% biaxial strain", "note": "It keeps its phase only while its symmetry is held.", "r²SCAN+rVV10": 806.3, "r²SCAN": 739.5, "PBEsol": 744.5, "LDA": 853.7, "one-shot HSE06": 753.2, "HSE06": 752.1}, {"member": "with its lattice free", "note": "It isn't the lowest form, as even at the crystal's own lattice a film that we count as having left this phase lies 0.45 J/m² lower in r²SCAN+rVV10.", "r²SCAN+rVV10": 623.5, "r²SCAN": 577.7, "PBEsol": 548.4, "LDA": 590.7, "one-shot HSE06": 558.4, "HSE06": 556.8}], "agreement": {"margin": 3.0, "all methods": {"on_each_member's_sign": {"agree": 6, "disagree": 0}, "on_each_pair's_order": {"agree": 12, "disagree": 3}}, "r²SCAN against r²SCAN+rVV10": {"on_each_member's_sign": {"agree": 6, "disagree": 0}, "on_each_pair's_order": {"agree": 14, "disagree": 0, "too_close_to_tell": 1}, "mean_difference": -51.9, "mean_absolute_difference_as_percent_of_the_mean_size": 7.7, "mean_absolute_difference_in_changes_between_members_as_percent_of_their_mean_size": 16.2}, "PBEsol against r²SCAN+rVV10": {"on_each_member's_sign": {"agree": 6, "disagree": 0}, "on_each_pair's_order": {"agree": 14, "disagree": 0, "too_close_to_tell": 1}, "mean_difference": -71.4, "mean_absolute_difference_as_percent_of_the_mean_size": 10.5, "mean_absolute_difference_in_changes_between_members_as_percent_of_their_mean_size": 13.4}, "LDA against r²SCAN+rVV10": {"on_each_member's_sign": {"agree": 6, "disagree": 0}, "on_each_pair's_order": {"agree": 12, "disagree": 2, "too_close_to_tell": 1}, "mean_difference": -10.0, "mean_absolute_difference_as_percent_of_the_mean_size": 5.0, "mean_absolute_difference_in_changes_between_members_as_percent_of_their_mean_size": 65.4}, "one-shot HSE06 against r²SCAN+rVV10": {"on_each_member's_sign": {"agree": 6, "disagree": 0}, "on_each_pair's_order": {"agree": 14, "disagree": 0, "too_close_to_tell": 1}, "mean_difference": -61.9, "mean_absolute_difference_as_percent_of_the_mean_size": 9.1, "mean_absolute_difference_in_changes_between_members_as_percent_of_their_mean_size": 10.1}, "HSE06 against r²SCAN+rVV10": {"on_each_member's_sign": {"agree": 6, "disagree": 0}, "on_each_pair's_order": {"agree": 14, "disagree": 0, "too_close_to_tell": 1}, "mean_difference": -63.2, "mean_absolute_difference_as_percent_of_the_mean_size": 9.3, "mean_absolute_difference_in_changes_between_members_as_percent_of_their_mean_size": 10.3}}}, {"quantity": "the film's gap, in eV", "methods_and_checks": ["Single points, in VASP unless another code is named, on r²SCAN+rVV10 structures that the learned potential PET-MAD searched, at 0 K with static nuclei. One-shot HSE06 is HSE06's energy and levels on r²SCAN+rVV10's orbitals, without self-consistency. The crystals' ionisation energies in HSE06, one-shot or self-consistent, against 9 from photoemission on oxides and GaN: 7% off on average (our mark is 10%), and 3 are too large in size; the changes between them are 71% off (mark 50%), and 24 of 27 go the right way. This missed our marks. A search with twice the effort, from another seed, found a lower form, by over 0.02 J/m², in 0 of 40 bare films that keep their phase. The largest gain was 0.00 J/m², or 0% of their mean surface energy. The records give the forms so found, but a film with no such start may have missed as much. One-shot gaps are wider than self-consistent ones by 10% in TiO2, 32% in CeO2, and within 5% of them in our other compounds that had both."], "members": [{"member": "at -3% biaxial strain", "note": "A film that we count as having left this phase is 0.47 J/m² lower in r²SCAN+rVV10. Any faces with which it leaves its phase are passed over, so its faces needn't be those that it has at other thicknesses.", "r²SCAN+rVV10": 3.98, "one-shot HSE06": 5.19, "HSE06": 5.09}, {"member": "at -1.5% biaxial strain", "note": "A film that we count as having left this phase is 0.46 J/m² lower in r²SCAN+rVV10. Any faces with which it leaves its phase are passed over, so its faces needn't be those that it has at other thicknesses.", "r²SCAN+rVV10": 3.78, "one-shot HSE06": 5.0, "HSE06": 4.88}, {"member": "at its crystal's own lattice", "note": "A film that we count as having left this phase is 0.54 J/m² lower in r²SCAN+rVV10. Any faces with which it leaves its phase are passed over, so its faces needn't be those that it has at other thicknesses.", "r²SCAN+rVV10": 3.62, "one-shot HSE06": 4.83, "HSE06": 4.71}, {"member": "at +1.5% biaxial strain", "note": "It keeps its phase only while its symmetry is held.", "r²SCAN+rVV10": 3.43, "one-shot HSE06": 4.65, "HSE06": 4.52}, {"member": "at +3% biaxial strain", "note": "It keeps its phase only while its symmetry is held.", "r²SCAN+rVV10": 3.28, "one-shot HSE06": 4.49, "HSE06": 4.35}, {"member": "with its lattice free", "note": "It isn't the lowest form, as even at the crystal's own lattice a film that we count as having left this phase lies 0.45 J/m² lower in r²SCAN+rVV10.", "r²SCAN+rVV10": 3.79, "one-shot HSE06": 5.01, "HSE06": 4.89}], "agreement": {"margin": 0.05, "all methods": {"on_each_member's_sign": {"agree": 6, "disagree": 0}, "on_each_pair's_order": {"agree": 14, "disagree": 0, "too_close_to_tell": 1}}, "one-shot HSE06 against r²SCAN+rVV10": {"on_each_member's_sign": {"agree": 6, "disagree": 0}, "on_each_pair's_order": {"agree": 14, "disagree": 0, "too_close_to_tell": 1}, "mean_difference": 1.22, "mean_absolute_difference_as_percent_of_the_mean_size": 33.3, "mean_absolute_difference_in_changes_between_members_as_percent_of_their_mean_size": 1.9}, "HSE06 against r²SCAN+rVV10": {"on_each_member's_sign": {"agree": 6, "disagree": 0}, "on_each_pair's_order": {"agree": 14, "disagree": 0, "too_close_to_tell": 1}, "mean_difference": 1.09, "mean_absolute_difference_as_percent_of_the_mean_size": 30.0, "mean_absolute_difference_in_changes_between_members_as_percent_of_their_mean_size": 5.1}}}, {"quantity": "the crystal's ionisation energy through the film's faces, as their mean, in eV", "methods_and_checks": ["Single points, in VASP unless another code is named, on r²SCAN+rVV10 structures that the learned potential PET-MAD searched, at 0 K with static nuclei. One-shot HSE06 is HSE06's energy and levels on r²SCAN+rVV10's orbitals, without self-consistency. The crystals' ionisation energies in HSE06, one-shot or self-consistent, against 9 from photoemission on oxides and GaN: 7% off on average (our mark is 10%), and 3 are too large in size; the changes between them are 71% off (mark 50%), and 24 of 27 go the right way. This missed our marks. A search with twice the effort, from another seed, found a lower form, by over 0.02 J/m², in 0 of 40 bare films that keep their phase. The largest gain was 0.00 J/m², or 0% of their mean surface energy. The records give the forms so found, but a film with no such start may have missed as much. One-shot gaps are wider than self-consistent ones by 10% in TiO2, 32% in CeO2, and within 5% of them in our other compounds that had both."], "members": [{"member": "at -3% biaxial strain", "note": "A film that we count as having left this phase is 0.47 J/m² lower in r²SCAN+rVV10. Any faces with which it leaves its phase are passed over, so its faces needn't be those that it has at other thicknesses.", "r²SCAN+rVV10": 8.24, "one-shot HSE06": 8.98, "HSE06": 9.03}, {"member": "at -1.5% biaxial strain", "note": "A film that we count as having left this phase is 0.46 J/m² lower in r²SCAN+rVV10. Any faces with which it leaves its phase are passed over, so its faces needn't be those that it has at other thicknesses.", "r²SCAN+rVV10": 8.18, "one-shot HSE06": 8.92, "HSE06": 8.96}, {"member": "at its crystal's own lattice", "note": "A film that we count as having left this phase is 0.54 J/m² lower in r²SCAN+rVV10. Any faces with which it leaves its phase are passed over, so its faces needn't be those that it has at other thicknesses.", "r²SCAN+rVV10": 8.09, "one-shot HSE06": 8.82, "HSE06": 8.84}, {"member": "at +1.5% biaxial strain", "note": "It keeps its phase only while its symmetry is held.", "r²SCAN+rVV10": 7.97, "one-shot HSE06": 8.68, "HSE06": 8.69}, {"member": "at +3% biaxial strain", "note": "It keeps its phase only while its symmetry is held.", "r²SCAN+rVV10": 7.85, "one-shot HSE06": 8.55, "HSE06": 8.53}, {"member": "with its lattice free", "note": "It isn't the lowest form, as even at the crystal's own lattice a film that we count as having left this phase lies 0.45 J/m² lower in r²SCAN+rVV10.", "r²SCAN+rVV10": 8.19, "one-shot HSE06": 8.91, "HSE06": 8.94}], "agreement": {"margin": 0.05, "all methods": {"on_each_member's_sign": {"agree": 6, "disagree": 0}, "on_each_pair's_order": {"agree": 13, "disagree": 0, "too_close_to_tell": 2}}, "one-shot HSE06 against r²SCAN+rVV10": {"on_each_member's_sign": {"agree": 6, "disagree": 0}, "on_each_pair's_order": {"agree": 13, "disagree": 0, "too_close_to_tell": 2}, "mean_difference": 0.723, "mean_absolute_difference_as_percent_of_the_mean_size": 8.9, "mean_absolute_difference_in_changes_between_members_as_percent_of_their_mean_size": 11.1}, "HSE06 against r²SCAN+rVV10": {"on_each_member's_sign": {"agree": 6, "disagree": 0}, "on_each_pair's_order": {"agree": 13, "disagree": 0, "too_close_to_tell": 2}, "mean_difference": 0.745, "mean_absolute_difference_as_percent_of_the_mean_size": 9.2, "mean_absolute_difference_in_changes_between_members_as_percent_of_their_mean_size": 27.0}}}, {"quantity": "the mean surface stress, in N/m", "methods_and_checks": ["Single points, in VASP unless another code is named, on r²SCAN+rVV10 structures that the learned potential PET-MAD searched, at 0 K with static nuclei. One-shot HSE06 is HSE06's energy and levels on r²SCAN+rVV10's orbitals, without self-consistency. It hasn't been checked against measurements. A search with twice the effort, from another seed, found a lower form, by over 0.02 J/m², in 0 of 40 bare films that keep their phase. The largest gain was 0.00 J/m², or 0% of their mean surface energy. The records give the forms so found, but a film with no such start may have missed as much."], "members": [{"member": "at -3% biaxial strain", "note": "A film that we count as having left this phase is 0.47 J/m² lower in r²SCAN+rVV10. Any faces with which it leaves its phase are passed over, so its faces needn't be those that it has at other thicknesses.", "r²SCAN+rVV10": 5.81}, {"member": "at -1.5% biaxial strain", "note": "A film that we count as having left this phase is 0.46 J/m² lower in r²SCAN+rVV10. Any faces with which it leaves its phase are passed over, so its faces needn't be those that it has at other thicknesses.", "r²SCAN+rVV10": 5.36}, {"member": "at its crystal's own lattice", "note": "A film that we count as having left this phase is 0.54 J/m² lower in r²SCAN+rVV10. Any faces with which it leaves its phase are passed over, so its faces needn't be those that it has at other thicknesses.", "r²SCAN+rVV10": 5.07}, {"member": "at +1.5% biaxial strain", "note": "It keeps its phase only while its symmetry is held.", "r²SCAN+rVV10": 5.1}, {"member": "at +3% biaxial strain", "note": "It keeps its phase only while its symmetry is held.", "r²SCAN+rVV10": 5.16}]}]}